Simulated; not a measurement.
{"formula": "HgCoF2", "space_group": "R-3m", "property": "band gap", "method": {"name": "HSE06, without phonons or spin–orbit coupling", "program": "dft", "known_error": "In our tests HSE06 left no gap in two magnets that are measured to have one of about 1 eV or more."}, "notes": ["The calculation keeps the crystal's symmetry, so it could miss a gap that needs orbitals or charges to order, or atoms to pair.", "The remaining notes are on the crystal's structure and ground state.", "r²SCAN+U+rVV10 can choose the wrong magnetic order, or give one to a crystal that really has none."], "caution": "The crystal's structure or ground state is in some doubt; see the notes after the results.", "structure": {"cell": {"a": 3.167, "c": 24.114}, "sites": [["Hg", "3a", 0, 0, 0], ["Co", "3b", 0, 0, 0.5], ["F", "6c", 0, 0, 0.1279]], "relaxed_in": "r²SCAN+U+rVV10 (U = 2.3 eV on Co)", "starting_structure": "a calculated one from the Alexandria database"}, "values": {"band_gap_eV": 0.0, "sizes_of_the_largest_moments_within_atomic_spheres_μB": {"Co": 2.66}}, "ground_state": {"method": "r²SCAN+U+rVV10", "program": "dft", "energy_above_hull_meV_per_atom": 144, "band_gap_eV": 0.0, "band_gap_with_spin_orbit_eV": 0.0, "magnetic_order": "ferromagnetic", "kind_of_order_is_decided_in_this_method": false}, "notes_on_the_results": {"notes": ["The valence and conduction bands overlap, by at least 0.31 eV.", "Neither spin has a gap at the Fermi level in HSE06.", "The remaining notes are on the crystal's structure and ground state.", "The crystal's strongest bonds, judged by their lengths, formed layers before its relaxation, and now form a three-dimensional network.", "The magnetic order is undecided, since the lowest states are too close to rank with confidence.", "The Co ions lie on a symmetry axis and, by a rough count from the net moment, may have their d level partly filled, and no run started from a Jahn–Teller distortion that alternates from ion to ion. So r²SCAN+U+rVV10 could have missed a gap that needs such a distortion, or an order of the orbitals or charges.", "The crystal comes out as a metal with its U, which suits insulators: a U favours moments, and an order of charges or orbitals that would open a gap can be missed."]}, "run_times": {"this_property": ["HSE06 single point with band energies, 2 runs (4 atoms, 432 k-points, bands at 9 k-points, spin-polarised): 34 s each on 16 vCPUs (Intel Xeon).", "PBEsol+U single point, 2 runs (4 atoms, 49 k-points, spin-polarised): 7 to 8 s each on 4 vCPUs (Intel Xeon).", "PBEsol+U search for the lowest filling of the orbitals (4 atoms, 49 k-points, spin-polarised, light settings): 12 s on 4 vCPUs (Intel Xeon).", "Together these used 20 vCPU-minutes."]}}